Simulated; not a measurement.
{"formula": "CrHf3Se8", "space_group": "R-3m", "property": "magnetic ground state among collinear orders", "method": {"name": "r²SCAN+rVV10", "program": "dft", "known_error": "On metals of V to Ni other than oxides and halides in our tests, it told rightly whether a magnet has a net moment or is an antiferromagnet in 82 of 96, made strong magnets' net moments 14% too large on average, and gave moments to 13 of 22 that have no magnetic order. Its competing phases and elements may have used any of our builds. Put on one zero, their energies agreed within 0.13 meV per atom in nine of ten, but about one magnetic run in fifty ended in another state."}, "notes": ["The moments are spins alone, and a site's is that within a sphere whose radius is about 0.4 of its atom's shortest bond.", "A label such as Se2 counts that element's sites, in the structure's order.", "The values with spin–orbit coupling rest on a further run, with no atom moved and the spins started along c. All the others leave it out.", "Plain r²SCAN's moments in the antiferromagnetic metals that we tested were about right where the measured ones are large, but 1 to 2 μB too high where those are about 2 μB or less. Plain r²SCAN also gives moments, small or large, to many metals that have no magnetic order.", "Without a U, r²SCAN+rVV10 can turn an insulating sulfide or selenide with moments into a metal, as r²SCAN did GaV₄S₈ in our tests, though most such metals had no gap in HSE06 either."], "caution": "Some of these results are doubtful; see the notes after them.", "structure": {"cell": {"a": 7.361, "c": 18.88}, "sites": [["Cr", "3a", 0, 0, 0], ["Hf", "9e", 0.5, 0, 0], ["Se", "6c", 0, 0, 0.2487], ["Se", "18h", 0.1612, 0.8388, 0.0815]], "relaxed_in": "r²SCAN+rVV10", "starting_structure": "a calculated one from the Alexandria database"}, "values": {"magnetic_order": "antiferromagnetic", "kind_of_order_is_decided_in_this_method": false, "net_moment_μB_per_formula_unit": 0.0, "site_moments_μB": {"Cr": [2.84, -2.84], "Se2": [0.04, -0.04]}, "with_spin_orbit": {"sizes_of_spin_moments_μB": {"Cr": 2.83}}, "without_it_on_the_same_k_points": {"sizes_of_spin_moments_μB": {"Cr": 2.82}}, "list_of_orders": [{"order": "the ground state's order (spins opposed in none of the Cr–Cr pairs at 7.36 Å and all at 7.59 Å)", "energy_meV_per_magnetic_atom": -4.5}, {"order": "parallel spins", "energy_meV_per_magnetic_atom": 0}, {"order": "spins opposed in 2/3 of the Cr–Cr pairs at 7.36 Å and 2/3 at 7.59 Å", "energy_meV_per_magnetic_atom": 7.7}, {"order": "spins opposed in 2/3 of the Cr–Cr pairs at 7.36 Å and 1/3 at 7.59 Å", "energy_meV_per_magnetic_atom": 8.1}]}, "ground_state": {"method": "r²SCAN+rVV10", "program": "dft", "energy_above_hull_meV_per_atom": 50}, "notes_on_the_results": {"notes": ["By their coarse meshes of k-points, the list's energies can be several meV off.", "The crystal's relaxation began in space group C2/m with 12 atoms in the primitive cell, and ended within 0.03 Å of the higher symmetry of space group R-3m.", "The magnetic order is undecided, since the lowest states are too close to rank with confidence. One of them has a net moment of 2.7 μB per formula unit, and the values are for another. Spins are parallel out to 7.36 Å, and opposed in all of the Cr–Cr pairs at 7.59 Å and in all at 10.58 Å. The spins form alternating (001) layers, 6.3 Å apart. With its spins parallel, the net moment is 2.70 μB per formula unit, which counts the spin outside the spheres too.", "This is the lowest state found from 11 collinear starts. The list's distances and energies, per Cr, are from rougher runs with fewer k-points, on the structure relaxed from parallel spins. With the two compared states relaxed and with the full k-points, this state lies 2.2 meV per Cr below parallel spins. The list leaves out the state without moments, which lies at +1895.", "The ground state's Fermi level lies about 0.5 eV below a gap of about 0.7 eV, with 2 holes between them for every 24 atoms."]}}